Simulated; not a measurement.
{"formula": "Sr4As2N", "space_group": "I4/mmm", "property": "optical response and colour of a metal", "method": {"name": "r²SCAN+rVV10", "program": "dft", "known_error": "In our tests on 21 metals, its reflectance near 633 nm missed the measured one by 4 percentage points in the median, but by 19 to 28 in copper, TiN and AuAl₂, and in an earlier test by 38 in VN."}, "notes": ["The spectrum is that of independent particles, without local fields or spin–orbit coupling. The free electrons' damping isn't calculated, but taken as 0.1 eV. The transitions between bands are smeared by 0.1 eV, and their lifetimes, which would smooth peaks and dips, are left out.", "A reflectance is a flat surface's at normal incidence, and the colour is that of its mirror reflection in daylight. They and ε are means over polarisations. The film is free-standing and has that mean ε, and the sunlight is AM1.5G. The sphere is far smaller than the wavelength, and a value for a range is a mean over photon energy.", "These are the figures of the magnetic order that is given, and can change much with that order. The plasma energy and colour can be far off if the moments are false.", "The lowest plasmon is taken as the first energy at which ε₁ rises through zero with an ε₂ under 2, or under 5 if that zero is sharp. The strongest peak of energy loss can lie far higher.", "The remaining notes are on the crystal's structure and ground state.", "r²SCAN+rVV10 can give a metal moments that are too large, or that the real one lacks, and can choose the wrong order."], "caution": "The crystal's structure or ground state is in some doubt; see the notes after the results.", "structure": {"cell": {"a": 4.9, "c": 16.203}, "sites": [["Sr", "4c", 0, 0.5, 0], ["Sr", "4e", 0, 0, 0.171], ["As", "4e", 0, 0, 0.3639], ["N", "2a", 0, 0, 0]], "relaxed_in": "r²SCAN+rVV10", "starting_structure": "a calculated one from the Alexandria database"}, "values": {"unscreened_plasma_energy_of_free_electrons_eV": 2.19, "least_unscreened_plasma_energy_over_polarisations_eV": 1.38, "polarisation_of_plasmon_and_onset": "across c", "lowest_plasmon_eV": 1.22, "interband_onset_eV": null, "width_of_clear_window_above_plasmon_eV": 0.0, "reflectance_percent": {"450 nm": 25, "550 nm": 19, "633 nm": 15, "650 nm": 14}, "permittivity_at_633_nm": {"ε1": 4.9, "ε2": 0.63}, "interband_ε2": {"0.5 eV": 13, "0.75 eV": 6.5, "1 eV": 4.6, "1.25 eV": 2.8, "1.5 eV": 0.96, "2 eV": 0.62, "3 eV": 3.3, "5 eV": 8.0}, "colour_CIELAB": {"L*": 50, "a*": -1, "b*": -12, "C*": 12}, "sunlight_absorbed_by_an_opaque_piece_percent": 73, "daylight_through_a_10_nm_film_percent": 84, "width_of_hyperbolic_range_eV": 0.0, "absorption_of_a_small_sphere_in_water_um2_per_um3": {"400 to 700 nm": 3.1, "700 to 1350 nm": 14}, "mean_interband_ε2_from_800_to_2500_nm": 5.0}, "ground_state": {"method": "r²SCAN+rVV10", "program": "dft", "energy_above_hull_meV_per_atom": 75, "magnetic_order": "ferromagnetic", "kind_of_order_is_decided_in_this_method": false}, "notes_on_the_results": {"notes": ["The free electrons' plasma energy is 2.19 eV (2.5 across c and 1.4 along c). The plasmon is given for light polarised across c, where the crystal conducts best. With the transitions between bands, the lowest plasmon lies at 1.22 eV, where that polarisation's ε₁ rises through zero and ε₂, with the free electrons' part, is 1.9. By axis, the lowest plasmons are: 1.22 eV across c and 1.41 eV (a zero at 0.40 eV is too damped) along c.", "Up to 8 eV, the mean ε₂ of the transitions between bands has local peaks of 10 at 3.6 eV and 8.1 at 5.0 eV. For light polarised across c, the ε₂ of the transitions between bands is already over 1 at 0.3 eV, the lowest energy that is looked at, so no onset is given. But it falls under 1 higher up. Counting only energies below 5 eV, it stays there longest from 1.52 eV, and that stretch ends at 2.20 eV. It is over 1 at the plasmon, so no clear window, in which it would stay under 1, opens there.", "Between 0.5 and 5 eV, a small sphere of it in water absorbs with its most prominent peak at 1.04 eV, where its cross-section for each volume is 35 μm² per μm³ and ε is −3.1 + 2.2i for the polarisation that absorbs most. By 5 eV that cross-section has risen further, to 51. The sphere's plasmon needs ε₁ near −3.5 and a small ε₂.", "From 5.20 eV to 6.94 eV, ε₁ is negative for one polarisation and positive for another, and that is the widest of several such stretches. But to count as hyperbolic it has to be larger in size than ε₂ in both, and no such range is 0.05 eV wide. Within that stretch it comes nearest at 6.68 eV, where ε is −1.4 + 3.0i across c and 1.3 + 4.7i along c.", "The remaining notes are on the crystal's structure and ground state.", "The magnetic order is undecided, since the lowest states are too close to rank with confidence."]}, "run_times": {"this_property": ["r²SCAN+rVV10 single point with independent-particle optics (7 atoms, 576 k-points, 112 bands, k·p interpolation between the k-points, spin-polarised): 45 s on 16 vCPUs (AMD EPYC)."]}}